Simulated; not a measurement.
{"property": "how strain changes a hop's barrier", "host": "fcc Rh", "formula": "Rh", "defect": "an interstitial N", "symbol": "N_i", "method": "Plane-wave PAW DFT, in a supercell of 108 sites with 4×4×4 k-points, Methfessel–Paxton smearing of 0.2 eV and the defect's own symmetry, at 0 K and without vibrations, dispersion or spin–orbit coupling. The starts are the lowest form and the highest saddle of the lowest path for long-range travel that a search with elastic bands had found in r²SCAN, without strain and with an older build. PBEsol relaxed the atoms to 0.005 eV/Å without strain, and to 0.01 at each strain of the series. The saddle, to twice those forces, came from a minimum-mode search on 2×2×2 k-points that tested its curvature and order once but not its ends, and was mostly followed by relaxations across that mode and our own Newton steps along it. r²SCAN and RPBE each moved the atoms again, without strain. Each method has its own lattice and elastic constants, and its cutoff's middle is 510 eV in PBEsol, 570 eV in r²SCAN and 510 eV in RPBE. Each relaxed cell was searched for lower electronic states of that symmetry. A strained one starts from the unstrained structure and magnetic order, so another form may come lower under strain. Dipoles come from the stress less the perfect supercell's, averaged over the defect's own symmetry.", "known_error": "This kind missed its check against measurements. The main methods missed five measured migration volumes, all small and four of them in metals, by 93% of their mean size on average, and one in its sign. PBEsol came within 15% on average of ten activation volumes of diffusion in Cu, Ag, Au and Al, but those are mostly the vacancy's formation. Five interstitials' anisotropies at rest in bcc metals came within 4% on average, though four were measured only as one range. No compound or saddle's anisotropy was checked. The k-mesh suits the barrier and the migration volume, in which its error mostly cancels, but is coarse for each state's own relaxation volume and dipole. ", "definitions": "Strain and stress are positive in tension. The conventional cell's a lies along x and its b in the plane of x and y, and tensors are listed as xx, yy, zz, yz, xz and xy. The elastic dipole is minus the formation energy's slope in the strain, with the atoms' chemical potentials fixed. The relaxation volume is that energy's slope in the pressure, where 1 Å³ is 6.24 meV/GPa. It's the crystal's change of volume at a fixed number of sites. An atom's listed neighbours are only its nearest, and may leave out bonds that are over about a tenth longer. The barrier is the saddle's energy over the lowest form's, which needn't lie beside it, and leaves out the defect's formation. The migration dipole is the saddle's less the mean over the lowest form's orientations, and a positive migration volume means that pressure raises the barrier. Under biaxial strain the crystal is a film on the named plane with a free face, and under uniaxial stress a bar along the named direction with free sides, both by linear elasticity. Slopes are for the printed orientation under each equivalent plane or direction. The series takes at each sign the one that lowers the energy most, as if the defect could turn, and does so for the form and the saddle separately, so it gives the easiest copy of this hop, which needn't be enough for long-range travel. The barrier's slopes hold only while a strain splits the lowest form's orientations by less than kT.", "notes": ["The series changes the barrier by more than the margin at which the search met another form. No such rival was strained, so at the larger strains this needn't be the barrier to travel."], "host_crystal": {"space_group": "Fm-3m", "a_b_c_Å": {"PBEsol": [3.78, 3.78, 3.78], "r²SCAN": [3.8, 3.8, 3.8], "RPBE": [3.853, 3.853, 3.853]}, "volume_per_atom_Å3": {"PBEsol": 13.5, "r²SCAN": 13.72, "RPBE": 14.3}, "bulk_modulus_GPa": {"PBEsol": 296, "r²SCAN": 282, "RPBE": 239}, "elastic_constants_in_PBEsol_GPa": {"C11": 473, "C12": 208, "C44": 214}}, "lowest_form": {"structure_in_PBEsol": {"point_group_within_0.04_Å": "m-3m", "in_words": "One N lies between the sites, with 6 Rh at 1.99 Å.", "nearest_atoms_Å": ["N 0.00 0.00 0.00", "Rh -1.99 0.00 0.00", "Rh 0.00 1.99 0.00", "Rh 0.00 0.00 1.99", "Rh 0.00 0.00 -1.99", "Rh 0.00 -1.99 0.00", "Rh 1.99 0.00 0.00"]}, "Bader_charges_and_volumes_in_PBEsol": "N -0.86 e and 6.4 Å³", "elastic_dipole_eV": {"PBEsol": [15.1, 15.1, 15.1, 0.0, 0.0, 0.0], "r²SCAN": [15.0, 15.0, 15.0, 0.0, 0.0, 0.0], "RPBE": [13.1, 13.1, 13.1, 0.0, 0.0, 0.0]}, "relaxation_volume_Å3": {"PBEsol": 8.2, "r²SCAN": 8.5, "RPBE": 8.8}}, "saddle": {"structure_in_PBEsol": {"point_group_within_0.04_Å": "3m", "in_words": "One N lies between the sites, with 3 Rh at 1.81 Å and 4 Rh at 2.41 to 2.52 Å.", "nearest_atoms_Å": ["N 0.00 0.00 0.00", "Rh -1.60 0.59 -0.59", "Rh 0.59 0.59 1.60", "Rh 0.59 -1.60 -0.59", "Rh -1.39 -1.39 1.39", "Rh 0.50 2.42 -0.50", "Rh 0.50 0.50 -2.42", "Rh 2.42 0.50 -0.50"]}, "Bader_charges_and_volumes_in_PBEsol": "N -0.75 e and 6.9 Å³", "elastic_dipole_eV": {"PBEsol": [19.9, 19.9, 19.9, 4.7, 4.7, -4.7], "r²SCAN": [19.7, 19.7, 19.7, 4.4, 4.4, -4.4], "RPBE": [17.6, 17.6, 17.6, 3.8, 3.8, -3.8]}, "relaxation_volume_Å3": {"PBEsol": 10.8, "r²SCAN": 11.2, "RPBE": 11.8}}, "hop": {"largest_moves_between_its_ends": "N by (-0.9, -0.9, 0.9) Å", "barrier_eV": {"PBEsol": 1.41, "r²SCAN": 1.26, "RPBE": 1.15}, "migration_dipole_eV": {"PBEsol": [4.8, 4.8, 4.8, 4.7, 4.7, -4.7], "r²SCAN": [4.8, 4.8, 4.8, 4.4, 4.4, -4.4], "RPBE": [4.5, 4.5, 4.5, 3.8, 3.8, -3.8]}, "migration_volume_Å3": {"PBEsol": 2.6, "r²SCAN": 2.7, "RPBE": 3.0}, "slopes_of_the_barrier": {"meV_per_%_of_biaxial_strain": {"(1 1 1), (1 -1 -1), (1 -1 1)": {"PBEsol": -22, "r²SCAN": -24, "RPBE": -28}, "(1 1 -1)": {"PBEsol": -215, "r²SCAN": -205, "RPBE": -182}}, "meV_per_%_of_strain_under_uniaxial_stress": {"[1 0 0], [0 1 0], [0 0 1]": {"PBEsol": -19, "r²SCAN": -18, "RPBE": -18}}}, "classical_rates_with_an_assumed_prefactor_of_1e13_per_s": {"at_400_°C": {"log10_of_hops_per_s": {"PBEsol": 2.4, "r²SCAN": 3.6, "RPBE": 4.4}, "factor_at_1_GPa_of_pressure": {"PBEsol": 0.76, "r²SCAN": 0.75, "RPBE": 0.72}, "range_of_the_methods_in_decades": 1.9}}}, "agreement_of_the_methods": "Each of the defect's volumes and slopes has 3 methods. Of the 6 that aren't close to zero, they agree on every sign, and their range is a median 11% of the largest size.", "series_in_PBEsol": {"hydrostatic_pressure": {"volume_change_%": [-1.5, 0.0, 1.5], "pressure_GPa": [4.63, 0.0, -4.26], "lowest_form": {"mean_distance_from_N_to_its_6_nearest_Rh_Å": [1.978, 1.986, 1.994]}, "saddle": {"mean_distance_from_N_to_its_3_nearest_Rh_Å": [1.804, 1.81, 1.816]}, "barrier_eV": [1.483, 1.41, 1.339]}, "biaxial_strain_on_(1 1 1)_unless_another_is_named": {"strain_%": [-2.0, -1.0, 0.0, 1.0, 2.0], "stress_GPa": [-14.8, -6.95, 0.0, 6.14, 11.53], "volume_change_per_unit_strain": 1.47, "lowest_form": {"mean_distance_from_N_to_its_6_nearest_Rh_Å": [1.971, 1.979, 1.986, 1.995, 2.003]}, "saddle": {"plane": ["(1 1 1)", "(1 1 1)", null, "(1 1 -1)", "(1 1 -1)"], "mean_distance_from_N_to_its_3_nearest_Rh_Å": [1.806, 1.807, 1.81, 1.824, 1.838]}, "barrier_eV": [1.407, 1.421, 1.41, 1.207, 1.03]}, "uniaxial_stress_along_[1 0 0]_unless_another_is_named": {"strain_%": [-1.0, 0.0, 1.0], "stress_GPa": [-3.49, 0.0, 3.42], "volume_change_per_unit_strain": 0.39, "lowest_form": {"mean_distance_from_N_to_its_6_nearest_Rh_Å": [1.984, 1.986, 1.989]}, "saddle": {"mean_distance_from_N_to_its_3_nearest_Rh_Å": [1.809, 1.81, 1.812]}, "barrier_eV": [1.416, 1.41, 1.38]}}, "run_times": ["PBEsol relaxation and search for lower states of the perfect supercell, in the DFT code (108 atoms): 81 s on 32 vCPUs (AMD EPYC).", "PBEsol relaxation and search for lower states, in the DFT code (109 atoms): 327 s on 32 vCPUs (AMD EPYC).", "PBEsol relaxations and searches for lower states under strain of the perfect supercell, in the DFT code, 4 runs (108 atoms): 159 to 737 s each on 32 vCPUs (AMD EPYC).", "PBEsol relaxations and searches for lower states under strain, in the DFT code, 3 runs (109 atoms): 738 to 847 s each on 32 vCPUs (AMD EPYC).", "PBEsol saddle search, in the DFT code (109 atoms): 621 s on 32 vCPUs (AMD EPYC).", "PBEsol saddle search and search for lower states, in the DFT code (109 atoms): 502 s on 32 vCPUs (AMD EPYC).", "PBEsol saddle searches and searches for lower states under strain, in the DFT code, 3 runs (109 atoms): 1,149 to 2,108 s each on 32 vCPUs (AMD EPYC).", "r²SCAN relaxation and search for lower states of the perfect supercell, in the DFT code (108 atoms): 160 s on 32 vCPUs (AMD EPYC).", "r²SCAN relaxation and search for lower states, in the DFT code (109 atoms): 813 s on 32 vCPUs (AMD EPYC).", "r²SCAN saddle search and search for lower states, in the DFT code (109 atoms): 1,125 s on 32 vCPUs (AMD EPYC).", "RPBE relaxation and search for lower states of the perfect supercell, in the DFT code (108 atoms): 79 s on 32 vCPUs (AMD EPYC).", "RPBE relaxation and search for lower states, in the DFT code (109 atoms): 394 s on 32 vCPUs (AMD EPYC).", "RPBE saddle search and search for lower states, in the DFT code (109 atoms): 665 s on 32 vCPUs (AMD EPYC)."]}